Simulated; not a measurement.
{"formula": "Cs3CdI5", "space_group": "Pnma", "property": "infrared spectrum", "method": {"name": "r²SCAN+rVV10, from the harmonic vibrations at Γ and the Born charges, with the response to a field in r²SCAN", "program": "dft", "known_error": "In our tests of r²SCAN on 200 measured infrared and Raman lines of 41 crystals, half of the frequencies were within 1.6% and nine in ten within 7%, soft ones worst, but no intensity was compared with a measurement."}, "notes": ["By symmetry, the optical modes are 16Ag + 11B1g + 16B2g + 11B3g, seen in Raman spectra alone; 15B1u + 10B2u + 15B3u, seen in infrared spectra alone; and 11Au, seen in neither.", "Only a few kinds of bond are examined in naming a mode's motion, so it may also stretch others.", "The lines are at their harmonic, transverse frequencies. Stability away from Γ wasn't calculated. Intensities are areas, averaged over directions and for a mole of the formula as it's written. A relative one has the largest as 100, and is null where symmetry forbids the line. Brackets give the direction of the field that is absorbed. Only the main shares of the kinetic energy are given.", "The values leave out spin–orbit coupling.", "The remaining notes are on the crystal's structure and ground state.", "The gap of a halide in r²SCAN+rVV10 is typically 25 to 35% too narrow, by our tests.", "With spin–orbit coupling a gap in r²SCAN+rVV10 is usually too narrow, so it needn't be nearer the real one than the gap without."], "caution": "Some of these results are doubtful; see the notes after them.", "values": {"infrared_active_lines": 40, "strongest_line_cm-1": 162, "its_intensity_km_per_mol": 67.4, "total_intensity_km_per_mol": 376, "highest_polar_longitudinal_frequency_cm-1": 170, "lines": [{"frequency_cm-1": 18, "symmetry": "B1g", "relative_intensity": null, "raman_active": true, "kinetic_energy": "I 84%", "motion": "turns CdI₄ groups"}, {"frequency_cm-1": 19, "symmetry": "Au", "relative_intensity": null, "raman_active": false, "kinetic_energy": "I 60%, Cs 28%", "motion": "shifts CdI₄ groups"}, {"frequency_cm-1": 20, "symmetry": "B2g", "relative_intensity": null, "raman_active": true, "kinetic_energy": "I 75%"}, {"frequency_cm-1": 21, "symmetry": "B2u (∥ b)", "relative_intensity": 3, "raman_active": false, "kinetic_energy": "I 85%", "motion": "turns CdI₄ groups"}, {"frequency_cm-1": 23, "symmetry": "Ag", "relative_intensity": null, "raman_active": true, "kinetic_energy": "Cs 52%, I 45%"}, {"frequency_cm-1": 23, "symmetry": "B1u (∥ c)", "relative_intensity": 1, "raman_active": false, "kinetic_energy": "I 83%", "motion": "turns CdI₄ groups"}, {"frequency_cm-1": 24, "symmetry": "B3g", "relative_intensity": null, "raman_active": true, "kinetic_energy": "I 76%, Cs 17%"}, {"frequency_cm-1": 24, "symmetry": "B1u (∥ c)", "relative_intensity": 0, "raman_active": false, "kinetic_energy": "I 65%, Cs 20%, Cd 15%"}, {"frequency_cm-1": 24, "symmetry": "Au", "relative_intensity": null, "raman_active": false, "kinetic_energy": "I 75%, Cs 23%", "motion": "turns CdI₄ groups"}, {"frequency_cm-1": 25, "symmetry": "B2g", "relative_intensity": null, "raman_active": true, "kinetic_energy": "I 74%, Cs 19%"}, {"frequency_cm-1": 27, "symmetry": "B3g", "relative_intensity": null, "raman_active": true, "kinetic_energy": "I 75%, Cs 24%", "motion": "turns CdI₄ groups"}, {"frequency_cm-1": 27, "symmetry": "B1g", "relative_intensity": null, "raman_active": true, "kinetic_energy": "I 73%, Cs 22%"}, {"frequency_cm-1": 28, "symmetry": "Ag", "relative_intensity": null, "raman_active": true, "kinetic_energy": "I 70%, Cs 23%", "motion": "shifts CdI₄ groups"}, {"frequency_cm-1": 29, "symmetry": "B2u (∥ b)", "relative_intensity": 0, "raman_active": false, "kinetic_energy": "Cs 56%, I 43%"}, {"frequency_cm-1": 30, "symmetry": "B3u (∥ a)", "relative_intensity": 0, "raman_active": false, "kinetic_energy": "I 49%, Cs 38%"}, {"frequency_cm-1": 30, "symmetry": "Au", "relative_intensity": null, "raman_active": false, "kinetic_energy": "Cs 60%, I 38%"}, {"frequency_cm-1": 31, "symmetry": "Ag", "relative_intensity": null, "raman_active": true, "kinetic_energy": "I 49%, Cs 32%, Cd 18%", "motion": "shifts CdI₄ groups"}, {"frequency_cm-1": 32, "symmetry": "B3u (∥ a)", "relative_intensity": 7, "raman_active": false, "kinetic_energy": "I 71%, Cs 26%"}, {"frequency_cm-1": 32, "symmetry": "B1g", "relative_intensity": null, "raman_active": true, "kinetic_energy": "Cs 79%, I 21%"}, {"frequency_cm-1": 33, "symmetry": "B2g", "relative_intensity": null, "raman_active": true, "kinetic_energy": "I 47%, Cs 40%"}, {"frequency_cm-1": 33, "symmetry": "B1g", "relative_intensity": null, "raman_active": true, "kinetic_energy": "Cs 81%, I 18%"}, {"frequency_cm-1": 33, "symmetry": "B3g", "relative_intensity": null, "raman_active": true, "kinetic_energy": "Cs 52%, I 47%"}, {"frequency_cm-1": 34, "symmetry": "B3u (∥ a)", "relative_intensity": 0, "raman_active": false, "kinetic_energy": "I 49%, Cs 38%"}, {"frequency_cm-1": 34, "symmetry": "Au", "relative_intensity": null, "raman_active": false, "kinetic_energy": "I 52%, Cs 48%"}, {"frequency_cm-1": 35, "symmetry": "Ag", "relative_intensity": null, "raman_active": true, "kinetic_energy": "I 61%, Cs 37%"}, {"frequency_cm-1": 36, "symmetry": "Au", "relative_intensity": null, "raman_active": false, "kinetic_energy": "I 64%, Cs 36%"}, {"frequency_cm-1": 36, "symmetry": "B1u (∥ c)", "relative_intensity": 0, "raman_active": false, "kinetic_energy": "Cs 62%, I 37%"}, {"frequency_cm-1": 36, "symmetry": "B3u (∥ a)", "relative_intensity": 11, "raman_active": false, "kinetic_energy": "I 74%, Cs 24%"}, {"frequency_cm-1": 37, "symmetry": "Ag", "relative_intensity": null, "raman_active": true, "kinetic_energy": "I 84%"}, {"frequency_cm-1": 37, "symmetry": "B2g", "relative_intensity": null, "raman_active": true, "kinetic_energy": "Cs 50%, I 45%"}, {"frequency_cm-1": 37, "symmetry": "B2u (∥ b)", "relative_intensity": 0, "raman_active": false, "kinetic_energy": "Cs 59%, I 39%"}, {"frequency_cm-1": 39, "symmetry": "B2g", "relative_intensity": null, "raman_active": true, "kinetic_energy": "Cs 56%, I 42%"}, {"frequency_cm-1": 39, "symmetry": "B1g", "relative_intensity": null, "raman_active": true, "kinetic_energy": "I 65%, Cs 30%"}, {"frequency_cm-1": 39, "symmetry": "B2u (∥ b)", "relative_intensity": 5, "raman_active": false, "kinetic_energy": "Cs 76%, I 21%"}, {"frequency_cm-1": 40, "symmetry": "B3g", "relative_intensity": null, "raman_active": true, "kinetic_energy": "Cs 59%, I 38%"}, {"frequency_cm-1": 40, "symmetry": "B1u (∥ c)", "relative_intensity": 0, "raman_active": false, "kinetic_energy": "Cs 73%, I 19%"}, {"frequency_cm-1": 40, "symmetry": "B3g", "relative_intensity": null, "raman_active": true, "kinetic_energy": "I 64%, Cs 24%", "motion": "bends CdI₄ groups"}, {"frequency_cm-1": 40, "symmetry": "Ag", "relative_intensity": null, "raman_active": true, "kinetic_energy": "Cs 56%, I 44%"}, {"frequency_cm-1": 42, "symmetry": "B3g", "relative_intensity": null, "raman_active": true, "kinetic_energy": "Cs 67%, I 30%"}, {"frequency_cm-1": 43, "symmetry": "B2u (∥ b)", "relative_intensity": 0, "raman_active": false, "kinetic_energy": "I 69%, Cs 25%"}, {"frequency_cm-1": 44, "symmetry": "B2g", "relative_intensity": null, "raman_active": true, "kinetic_energy": "Cs 55%, I 37%"}, {"frequency_cm-1": 44, "symmetry": "Au", "relative_intensity": null, "raman_active": false, "kinetic_energy": "I 53%, Cs 45%"}, {"frequency_cm-1": 45, "symmetry": "B1g", "relative_intensity": null, "raman_active": true, "kinetic_energy": "I 69%, Cs 17%"}, {"frequency_cm-1": 45, "symmetry": "B3u (∥ a)", "relative_intensity": 0, "raman_active": false, "kinetic_energy": "I 59%, Cs 39%"}, {"frequency_cm-1": 45, "symmetry": "B1u (∥ c)", "relative_intensity": 29, "raman_active": false, "kinetic_energy": "Cs 55%, I 38%"}, {"frequency_cm-1": 45, "symmetry": "Ag", "relative_intensity": null, "raman_active": true, "kinetic_energy": "Cs 72%, I 18%"}, {"frequency_cm-1": 45, "symmetry": "B3u (∥ a)", "relative_intensity": 1, "raman_active": false, "kinetic_energy": "I 55%, Cs 35%"}, {"frequency_cm-1": 46, "symmetry": "B1u (∥ c)", "relative_intensity": 0, "raman_active": false, "kinetic_energy": "I 75%, Cs 24%"}, {"frequency_cm-1": 46, "symmetry": "B2u (∥ b)", "relative_intensity": 5, "raman_active": false, "kinetic_energy": "I 91%", "motion": "bends CdI₄ groups"}, {"frequency_cm-1": 46, "symmetry": "B3g", "relative_intensity": null, "raman_active": true, "kinetic_energy": "I 83%"}, {"frequency_cm-1": 47, "symmetry": "B2g", "relative_intensity": null, "raman_active": true, "kinetic_energy": "I 60%, Cs 34%"}, {"frequency_cm-1": 47, "symmetry": "Au", "relative_intensity": null, "raman_active": false, "kinetic_energy": "I 79%"}, {"frequency_cm-1": 48, "symmetry": "B1g", "relative_intensity": null, "raman_active": true, "kinetic_energy": "I 80%, Cs 20%"}, {"frequency_cm-1": 49, "symmetry": "Ag", "relative_intensity": null, "raman_active": true, "kinetic_energy": "I 59%, Cd 22%, Cs 19%"}, {"frequency_cm-1": 50, "symmetry": "B3u (∥ a)", "relative_intensity": 17, "raman_active": false, "kinetic_energy": "I 55%, Cs 37%"}, {"frequency_cm-1": 51, "symmetry": "B1u (∥ c)", "relative_intensity": 9, "raman_active": false, "kinetic_energy": "I 74%, Cd 15%", "motion": "bends CdI₄ groups"}, {"frequency_cm-1": 51, "symmetry": "B2g", "relative_intensity": null, "raman_active": true, "kinetic_energy": "Cs 49%, I 42%"}, {"frequency_cm-1": 52, "symmetry": "Ag", "relative_intensity": null, "raman_active": true, "kinetic_energy": "I 81%, Cd 16%", "motion": "bends CdI₄ groups"}, {"frequency_cm-1": 54, "symmetry": "B2g", "relative_intensity": null, "raman_active": true, "kinetic_energy": "I 69%, Cd 24%", "motion": "bends CdI₄ groups"}, {"frequency_cm-1": 55, "symmetry": "B1u (∥ c)", "relative_intensity": 0, "raman_active": false, "kinetic_energy": "I 67%, Cs 19%", "motion": "bends CdI₄ groups"}, {"frequency_cm-1": 55, "symmetry": "B2u (∥ b)", "relative_intensity": 20, "raman_active": false, "kinetic_energy": "I 85%", "motion": "bends CdI₄ groups"}, {"frequency_cm-1": 56, "symmetry": "B3u (∥ a)", "relative_intensity": 14, "raman_active": false, "kinetic_energy": "I 61%, Cd 25%", "motion": "bends CdI₄ groups"}, {"frequency_cm-1": 56, "symmetry": "Au", "relative_intensity": null, "raman_active": false, "kinetic_energy": "I 72%, Cs 26%"}, {"frequency_cm-1": 57, "symmetry": "Ag", "relative_intensity": null, "raman_active": true, "kinetic_energy": "I 76%, Cs 17%"}, {"frequency_cm-1": 57, "symmetry": "B3u (∥ a)", "relative_intensity": 0, "raman_active": false, "kinetic_energy": "I 67%, Cs 32%"}, {"frequency_cm-1": 58, "symmetry": "B2g", "relative_intensity": null, "raman_active": true, "kinetic_energy": "I 63%, Cs 22%, Cd 15%", "motion": "bends CdI₄ groups"}, {"frequency_cm-1": 58, "symmetry": "B3g", "relative_intensity": null, "raman_active": true, "kinetic_energy": "I 78%, Cs 22%"}, {"frequency_cm-1": 59, "symmetry": "B1g", "relative_intensity": null, "raman_active": true, "kinetic_energy": "I 76%, Cs 24%"}, {"frequency_cm-1": 60, "symmetry": "B1u (∥ c)", "relative_intensity": 40, "raman_active": false, "kinetic_energy": "I 63%, Cs 32%"}, {"frequency_cm-1": 63, "symmetry": "Au", "relative_intensity": null, "raman_active": false, "kinetic_energy": "Cs 59%, I 41%"}, {"frequency_cm-1": 63, "symmetry": "B3g", "relative_intensity": null, "raman_active": true, "kinetic_energy": "Cs 55%, I 45%"}, {"frequency_cm-1": 63, "symmetry": "B2g", "relative_intensity": null, "raman_active": true, "kinetic_energy": "Cs 57%, I 42%"}, {"frequency_cm-1": 64, "symmetry": "Ag", "relative_intensity": null, "raman_active": true, "kinetic_energy": "Cs 48%, I 47%"}, {"frequency_cm-1": 65, "symmetry": "B3u (∥ a)", "relative_intensity": 3, "raman_active": false, "kinetic_energy": "Cs 57%, I 37%"}, {"frequency_cm-1": 65, "symmetry": "B1g", "relative_intensity": null, "raman_active": true, "kinetic_energy": "Cs 58%, I 41%"}, {"frequency_cm-1": 65, "symmetry": "B1u (∥ c)", "relative_intensity": 0, "raman_active": false, "kinetic_energy": "Cs 73%, I 17%"}, {"frequency_cm-1": 66, "symmetry": "B2u (∥ b)", "relative_intensity": 61, "raman_active": false, "kinetic_energy": "Cs 53%, I 47%"}, {"frequency_cm-1": 66, "symmetry": "B1u (∥ c)", "relative_intensity": 5, "raman_active": false, "kinetic_energy": "I 55%, Cs 41%"}, {"frequency_cm-1": 68, "symmetry": "B3u (∥ a)", "relative_intensity": 25, "raman_active": false, "kinetic_energy": "Cs 68%, I 28%"}, {"frequency_cm-1": 69, "symmetry": "Ag", "relative_intensity": null, "raman_active": true, "kinetic_energy": "Cs 75%, I 19%"}, {"frequency_cm-1": 71, "symmetry": "B2g", "relative_intensity": null, "raman_active": true, "kinetic_energy": "Cs 50%, I 50%"}, {"frequency_cm-1": 74, "symmetry": "Ag", "relative_intensity": null, "raman_active": true, "kinetic_energy": "Cs 51%, I 48%"}, {"frequency_cm-1": 75, "symmetry": "B3u (∥ a)", "relative_intensity": 27, "raman_active": false, "kinetic_energy": "Cs 56%, I 40%"}, {"frequency_cm-1": 76, "symmetry": "B2u (∥ b)", "relative_intensity": 11, "raman_active": false, "kinetic_energy": "Cs 62%, I 23%"}, {"frequency_cm-1": 76, "symmetry": "Au", "relative_intensity": null, "raman_active": false, "kinetic_energy": "Cs 63%, I 23%"}, {"frequency_cm-1": 77, "symmetry": "B3g", "relative_intensity": null, "raman_active": true, "kinetic_energy": "Cs 65%, I 21%"}, {"frequency_cm-1": 78, "symmetry": "B1u (∥ c)", "relative_intensity": 9, "raman_active": false, "kinetic_energy": "I 52%, Cs 47%"}, {"frequency_cm-1": 78, "symmetry": "B1g", "relative_intensity": null, "raman_active": true, "kinetic_energy": "Cs 59%, I 29%"}, {"frequency_cm-1": 78, "symmetry": "B2g", "relative_intensity": null, "raman_active": true, "kinetic_energy": "I 55%, Cs 44%"}, {"frequency_cm-1": 126, "symmetry": "B3u (∥ a)", "relative_intensity": 0, "raman_active": false, "kinetic_energy": "I 99%", "motion": "stretches Cd–I symmetrically"}, {"frequency_cm-1": 127, "symmetry": "B1u (∥ c)", "relative_intensity": 0, "raman_active": false, "kinetic_energy": "I 100%", "motion": "stretches Cd–I symmetrically"}, {"frequency_cm-1": 128, "symmetry": "Ag", "relative_intensity": null, "raman_active": true, "kinetic_energy": "I 98%", "motion": "stretches Cd–I symmetrically"}, {"frequency_cm-1": 128, "symmetry": "B2g", "relative_intensity": null, "raman_active": true, "kinetic_energy": "I 99%", "motion": "stretches Cd–I symmetrically"}, {"frequency_cm-1": 143, "symmetry": "Ag", "relative_intensity": null, "raman_active": true, "kinetic_energy": "I 52%, Cd 47%", "motion": "stretches Cd–I antisymmetrically"}, {"frequency_cm-1": 143, "symmetry": "B2g", "relative_intensity": null, "raman_active": true, "kinetic_energy": "I 52%, Cd 47%", "motion": "stretches Cd–I antisymmetrically"}, {"frequency_cm-1": 145, "symmetry": "B1u (∥ c)", "relative_intensity": 0, "raman_active": false, "kinetic_energy": "I 52%, Cd 48%", "motion": "stretches Cd–I antisymmetrically"}, {"frequency_cm-1": 147, "symmetry": "B3u (∥ a)", "relative_intensity": 67, "raman_active": false, "kinetic_energy": "I 52%, Cd 47%", "motion": "stretches Cd–I antisymmetrically"}, {"frequency_cm-1": 152, "symmetry": "Ag", "relative_intensity": null, "raman_active": true, "kinetic_energy": "Cd 52%, I 48%", "motion": "stretches Cd–I antisymmetrically"}, {"frequency_cm-1": 152, "symmetry": "B3u (∥ a)", "relative_intensity": 0, "raman_active": false, "kinetic_energy": "Cd 53%, I 47%", "motion": "stretches Cd–I antisymmetrically"}, {"frequency_cm-1": 152, "symmetry": "B1u (∥ c)", "relative_intensity": 85, "raman_active": false, "kinetic_energy": "Cd 52%, I 48%", "motion": "stretches Cd–I antisymmetrically"}, {"frequency_cm-1": 158, "symmetry": "B2g", "relative_intensity": null, "raman_active": true, "kinetic_energy": "Cd 51%, I 48%", "motion": "stretches Cd–I antisymmetrically"}, {"frequency_cm-1": 162, "symmetry": "Au", "relative_intensity": null, "raman_active": false, "kinetic_energy": "Cd 56%, I 43%", "motion": "stretches Cd–I antisymmetrically"}, {"frequency_cm-1": 162, "symmetry": "B2u (∥ b)", "relative_intensity": 100, "raman_active": false, "kinetic_energy": "Cd 56%, I 43%", "motion": "stretches Cd–I antisymmetrically"}, {"frequency_cm-1": 165, "symmetry": "B3g", "relative_intensity": null, "raman_active": true, "kinetic_energy": "Cd 56%, I 44%", "motion": "stretches Cd–I antisymmetrically"}, {"frequency_cm-1": 166, "symmetry": "B1g", "relative_intensity": null, "raman_active": true, "kinetic_energy": "Cd 56%, I 44%", "motion": "stretches Cd–I antisymmetrically"}]}, "structure": {"cell": {"a": 9.924, "b": 11.838, "c": 14.641}, "sites": [["Cs", "4c", 0.0735, 0.25, 0.0513], ["Cs", "8d", 0.074, 0.0135, 0.3283], ["Cd", "4c", 0.1897, 0.25, 0.6068], ["I", "4c", 0.1294, 0.25, 0.7925], ["I", "4c", 0.3156, 0.25, 0.2647], ["I", "4c", 0.4524, 0.25, 0.9963], ["I", "8d", 0.1885, 0.5473, 0.0609]], "relaxed_in": "r²SCAN+rVV10", "starting_structure": "a calculated one from the Materials Project"}, "ground_state": {"method": "r²SCAN+rVV10", "program": "dft", "energy_above_hull_meV_per_atom": 0, "magnetic_order": "none"}, "notes_on_the_results": {"notes": ["The second strongest line, at 152 cm⁻¹, is 85% as strong as the strongest, so a small error could make them change places.", "The Born charges, as means over directions and each element's atoms, are 1.29 for Cs, 1.94 for Cd and −1.16 for I. A line's dipole needn't follow from the mean Born charges, since their principal values run from −1.69 to −0.81 for I.", "The lowest vibration at Γ, at 18 cm⁻¹, is too near zero to tell whether the crystal would distort.", "The remaining notes are on the crystal's structure and ground state.", "The ground state's band edges weren't searched for again with spin–orbit coupling, so its gap with that may be too wide."]}, "run_times": {"this_property": ["r²SCAN+rVV10 finite-difference Γ-point phonons with their ground state (36 atoms, 8 k-points): 11 min on 16 vCPUs (Intel Xeon).", "r²SCAN DFPT permittivity and Born charges with their ground state (36 atoms, 8 k-points, further k-points of its own for the field's response): 2.7 min on 16 vCPUs (Intel Xeon).", "Together these used 3.6 vCPU-hours."]}}